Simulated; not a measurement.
{"formula": "As4S3", "space_group": "Pnma", "property": "relaxed structure and ground state", "method": {"name": "RPBE", "program": "dft", "in_general": "The crystal is relaxed with density functional theory in a plane-wave PAW code, using RPBE, a GGA functional, with spin. DFT starts from a learned potential's guess (PET-MAD or PET-OMat) where that lies near the starting structure, and from the starting structure too where the guess goes far. A few collinear magnetic orders are tried wherever a moment survives, and the relaxation keeps the starting symmetry unless such an order lowers it. All this is at 0 K, for perfectly ordered crystals, without zero-point energy, spin–orbit coupling, a Hubbard U or long-range dispersion forces.", "caveats": ["Another known form has the same space group, so a measurement may be of that."]}, "caution": "Some of these results are doubtful; see the notes after them.", "structure": {"cell": {"a": 11.105, "b": 11.091, "c": 11.707}, "sites": [["As", "4c", -0.0345, 0.25, 0.0392], ["As", "4c", 0.1568, 0.25, 0.5512], ["As", "8d", 0.1639, 0.6359, 0.8199], ["S", "4c", 0.3495, 0.25, 0.617], ["S", "8d", 0.1728, 0.0949, 0.425]], "relaxed_in": "RPBE", "starting_structure": "a measured one from the Crystallography Open Database", "before_relaxation": {"space_group": "Pnma", "cell": {"a": 9.12, "b": 7.99, "c": 10.1}, "sites": [["As", "4c", 0.0188, 0.25, 0.0697], ["As", "4c", 0.1575, 0.25, 0.5587], ["As", "8d", 0.1466, 0.5966, 0.7838], ["S", "4c", 0.3921, 0.25, 0.617], ["S", "8d", 0.1674, 0.0402, 0.4149]]}}, "values": {"volume_Å3_per_atom": 51.49, "density_g_per_cm3": 1.82, "formation_energy_eV_per_atom": -0.146, "band_gap_eV": 2.74, "least_direct_gap_eV": 2.74, "magnetic_order": "none"}, "measured": ["Measured at an unlisted temperature: a = 9.120 Å, b = 7.990 Å and c = 10.100 Å (Journal of the Chemical Society A: Inorganic, Physical, Theoretical, page 1800, 1970; COD 9012835). The relaxed volume is 95.9% larger. In the measured cell, the relaxed fractional coordinates put the farthest atom 0.57 Å from its measured place. One As atom's 2 nearest As in the measured crystal lie at a mean of 2.44 Å, and in the relaxed one the same atoms lie at a mean of 2.53 Å. One As atom's 3 nearest S in the measured crystal lie at a mean of 2.22 Å, and in the relaxed one the same atoms lie at a mean of 2.27 Å. Either the calculation or the measurement may be at fault, since published coordinates are often much less sure than the cell."], "notes_on_the_results": {"notes": ["Relaxed As₄S₃: space group Pnma, 28 atoms in the primitive cell, 51.49 Å³ per atom, 1.82 g/cm³", "Neighbours: As1 has 1 S at 2.24 Å and 2 As at 2.53 Å. As2 has 3 S at 2.27 Å [AsS₃ trigonal pyramid]. As3 has 1 S at 2.24 Å and 2 As at 2.53 Å. S1 has 2 As at 2.24 and 2.27 Å (105° apart). S2 has 2 As at 2.24 and 2.27 Å (105° apart).", "The strongest bonds, judged by their lengths, form separate As₄S₃ groups, and the shortest contact between those is S–S at 4.72 Å.", "DFT ends in this structure both from the starting structure and from a learned potential's guess.", "Formation energy: −0.146 eV per atom, from grey As (space group R-3m) and orthorhombic S₈ (space group Fddd).", "Magnetism: no moments survive from a start with parallel spins.", "Band gap (RPBE): 2.74 eV, direct, at Γ."], "on_the_method": {"caveats": ["Its layers, chains or molecules are all but unbound in this functional, so its volume probably depends on where the relaxation stopped."]}}, "run_times": {"this_calculation": ["RPBE single point, 2 runs (28 atoms, 3×3×3 k-mesh, spin-polarised): 33 to 43 s each on 4 vCPUs (Intel Xeon).", "RPBE relaxation, 5 runs (28 atoms): from 8 s (8 k-points, 2 steps) to 70 s (3×3×3 k-mesh, 18 steps) on 16 vCPUs, summing to 2.3 min.", "RPBE relaxation, 2 runs (28 atoms): 21 s (4 k-points, 2 steps) and 1.7 min (12 k-points, 12 steps) on 4 vCPUs (Intel Xeon).", "RPBE single point with band energies (28 atoms, 8 k-points, bands at 39 k-points): 21 s on 16 vCPUs (AMD EPYC).", "RPBE single point with band energies (28 atoms, 8 k-points, bands at 4 k-points): 25 s on 4 vCPUs (Intel Xeon).", "Together these used 58 vCPU-minutes."]}}